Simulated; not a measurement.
{"formula": "CsSnICl2", "space_group": "P2_1/m", "property": "band gap", "method": {"name": "HSE06, without phonons or spin–orbit coupling, but for the values that name the coupling", "program": "dft", "known_error": "In our tests on 31 oxides and halides of Zn, Cd, Ga, In, Ge, Sn or Sb, HSE06's gap was nearly always narrower than the measured one, by 0.55 eV on average."}, "notes": ["The change that spin–orbit coupling makes to the gap is from HSE06 made self-consistent with it.", "If this is a halide perovskite, its gap with the coupling is far too narrow: in our tests by 0.5 eV with germanium, and in static cubic cells by 1.1 to 2.1 with tin and 1.5 with lead.", "Coordinates of k are in the reciprocal axes of the conventional cell."], "values": {"band_gap_eV": 2.97, "gap_type": "direct", "valence_top_at": "zone-boundary point k = (0.5, 0, −0.5)", "conduction_bottom_at": "zone-boundary point k = (0.5, 0, −0.5)", "least_direct_gap_eV": 2.97, "band_gap_with_spin_orbit_eV": 2.84, "least_direct_gap_with_spin_orbit_eV": 2.84}, "structure": {"cell": {"a": 6.354, "b": 7.214, "c": 8.432, "beta": 104.17}, "sites": [["Cs", "2e", 0.1996, 0.25, 0.3267], ["Sn", "2e", 0.3784, 0.25, 0.8938], ["I", "2e", 0.8373, 0.25, 0.8715], ["Cl", "4f", 0.2963, -0.0036, 0.6868]], "relaxed_in": "r²SCAN+rVV10", "starting_structure": "a calculated one, made by putting other elements into a structure from the Materials Project or the Crystallography Open Database and relaxing it with the learned potential PET-OMat"}, "ground_state": {"method": "r²SCAN+rVV10", "program": "dft", "energy_above_hull_meV_per_atom": 13, "band_gap_eV": 2.61, "band_gap_with_spin_orbit_eV": 2.48, "magnetic_order": "none"}, "run_times": {"this_property": ["HSE06 single point with band energies, 2 runs (10 atoms): 8 s (12 k-points, bands at 1 k-point) and 37 s (24 k-points, bands at 4 k-points) on 16 vCPUs.", "HSE06+SOC single point with band energies (10 atoms, 12 k-points, bands at 1 k-point): 99 s on 16 vCPUs (Intel Xeon).", "Together these used 38 vCPU-minutes."]}}